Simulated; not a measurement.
{"formula": "Bi12GeO20", "space_group": "I23", "property": "the elastic constants, and the bulk, shear and Young's moduli, in a hybrid", "method": {"name": "small strains in a hybrid, starting from the crystal as relaxed in HSEsol", "program": "dft", "run_in": "HSEsol", "as_run": ["The DFT code strained the relaxed crystal in HSEsol. Its stresses are corrected for a coarse k-mesh by runs of r²SCAN."], "in_general": "The crystal is strained slightly along each independent direction, in the hybrid that relaxed it and its own magnetic order. Each cell's atoms are relaxed on a coarse k-mesh, and r²SCAN's change of stress on a fine one corrects for that, except in a magnetic or correlated insulator, or where a strain nearly closes r²SCAN's gap. The moduli are Hill's means at 0 K. The DFT code relaxes the crystal and each strained cell's atoms, and gives the stresses. Our own scripts combine them and fit the constants."}, "notes": ["The DFT code strained the relaxed crystal in HSEsol. Its stresses are corrected for a coarse k-mesh by runs of r²SCAN."], "structure": {"cell": {"a": 10.074}, "sites": [["Bi", "24f", 0.0165, 0.1753, 0.6809], ["Ge", "2a", 0, 0, 0], ["O", "8c", 0.1008, 0.1008, 0.1008], ["O", "8c", 0.3058, 0.3058, 0.3058], ["O", "24f", 0.0129, 0.3659, 0.252]], "relaxed_in": "HSEsol", "starting_structure": "a measured one from the Crystallography Open Database"}, "values": {"bulk_modulus_in_GPa": 66, "shear_modulus_in_GPa": 35, "Young's_modulus_in_GPa": 90}, "notes_on_the_results": {"notes": ["Elastic constants in GPa (atoms relaxed under strains of about 1%): C₁₁ = 137, C₁₂ = 30.2, C₄₄ = 26.9.", "A polycrystal, by Hill's mean: bulk modulus 65.7 GPa, shear modulus 35.5 GPa, Young's modulus 90.2 GPa, Poisson's ratio 0.27.", "Held at the hybrid's lattice and not its own, and with its atoms relaxed, r²SCAN gives a bulk modulus of 75.1 GPa and a shear modulus of 38.4 GPa."]}, "run_times": {"this_calculation": ["r²SCAN relaxation in a fixed cell for the elastic constants, 3 runs (33 atoms, 32 k-points): from 41 s (7 steps) to 2.3 min (8 steps) on 16 vCPUs, summing to 4.8 min.", "HSEsol relaxation in a fixed cell for the elastic constants, 2 runs (33 atoms, 2×2×2 k-mesh): 6.8 min (7 steps) and 8.5 min (6 steps) on 16 vCPUs (AMD EPYC).", "r²SCAN single point for the elastic constants, 2 runs (33 atoms, 2×2×2 k-mesh): 13 to 21 s each on 4 vCPUs (AMD EPYC).", "r²SCAN single point for the elastic constants, 2 runs (33 atoms, 32 k-points): 9 to 18 s each on 16 vCPUs.", "Together these used 5.5 vCPU-hours."]}}